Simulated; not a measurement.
{"formula": "Ba8P3NCl4", "space_group": "R-3m", "property": "spin–orbit splittings at the band edges", "method": {"name": "r²SCAN with spin–orbit coupling", "program": "dft", "known_error": "In our tests on 11 semiconductors with no atom heavier than tellurium, r²SCAN's split-off energies were typically 5% under the measured ones (in Carrier and Wei, arXiv:cond-mat/0403409), while its gaps are usually too narrow, and its spin splittings have had only one test against measurement (Sakano et al., arXiv:1205.3005)."}, "notes": ["The bands, and so the gap, were made self-consistent with spin–orbit coupling, with no atom moved.", "The crystal has an inversion, which with time reversal keeps every level twofold, so no band's spins are split.", "The remaining notes are on the crystal's structure and ground state.", "The gap in r²SCAN+rVV10 is typically 20 to 30% too narrow, by our tests."], "structure": {"cell": {"a": 9.012, "c": 22.571}, "sites": [["Ba", "6c", 0, 0, 0.2422], ["Ba", "18h", 0.1554, 0.8446, 0.5711], ["P", "9d", 0.5, 0, 0.5], ["N", "3b", 0, 0, 0.5], ["Cl", "3a", 0, 0, 0], ["Cl", "9e", 0.5, 0, 0]], "relaxed_in": "r²SCAN+rVV10", "starting_structure": "a calculated one from the Alexandria database"}, "values": {"r²SCAN_gap_without_the_coupling_eV": 1.22, "r²SCAN_gap_with_the_coupling_eV": 1.19, "valence_top_at": "Γ", "conduction_bottom_at": "Γ", "valence_spin_splitting_meV": 0, "valence_spin_splitting_coefficient_α_eV_Å": 0, "conduction_spin_splitting_meV": 0, "conduction_spin_splitting_coefficient_α_eV_Å": 0}, "ground_state": {"method": "r²SCAN+rVV10", "program": "dft", "energy_above_hull_meV_per_atom": 39, "magnetic_order": "none"}, "notes_on_the_results": {"notes": ["Without the coupling, the conduction edge at Γ has three levels within 17 meV. With it, the second pair of levels there lies 17 meV higher than the first, and the third 19 meV higher. The closest fit to one threefold level has a split-off energy of 3.9 meV. That doesn't count as a value, since unrelated levels can fit so small an energy by chance.", "Without the coupling, the valence edge isn't a threefold level that lies clear of the other bands, so it gets no split-off energy."]}, "run_times": {"this_property": ["r²SCAN single point, 2 runs (16 atoms): 10 s (16 k-points) and 20 s (4×4×4 k-mesh) on 4 vCPUs (Intel Xeon).", "r²SCAN single point with band energies (16 atoms, 16 k-points, bands at 35 k-points): 8 s on 16 vCPUs (Intel Xeon).", "r²SCAN single point with band energies (16 atoms, 16 k-points, bands at 3 k-points): 17 s on 4 vCPUs (Intel Xeon).", "r²SCAN+SOC single point with band energies (16 atoms, 16 k-points, with a search for the band edges over many further k-points): 22 s on 16 vCPUs (Intel Xeon).", "Together these used 11 vCPU-minutes."]}}